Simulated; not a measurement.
{"material": "amorphous SiO₂/largely crystalline HfO₂ with an oxide layer of 50% Be and 50% La, at 3.6×10¹⁴ cations/cm²", "family": "thinner and thicker dipole layers between amorphous silica and largely crystalline hafnia", "design": {"dopant": "La", "codopant": "Be", "share": 50, "cations": 4}, "added_cations_1e14_per_cm2": {"Be": 1.81, "La": 1.81}, "method": "Learned potentials made this structure. NEP89 quenched the two films, and PET-MAD relaxed them, and then, with every mass set to 25 u, melted the middle of the stack at 5000 K, held it at 3200 K for 4.5 ps, cooled it to 1400 K in 9 ps and then to 100 K, and relaxed it. r²SCAN at 500 eV (PAW, Γ point, dipole correction) then relaxed it for up to 12 steps, towards 0.12 eV/Å. Atoms tagged 0 stayed where the potentials put them, and those tagged 2 moved as one body. The undoped stacks' and crystalline oxides' values were calculated beforehand in the DFT code, with the same PAW files. A threshold shift is the vacuum step of a blank, which is the same stack with a layer of HfO₂, less this stack's. The blank's layer has as many cations as this one. What HSE06 adds to the blank is taken from a blank with eight. No cell was tested for whether bonds still join the silica to the hafnia.", "check_against_measurements": "At this dose the method failed its check. With La, Al and Y, mean shifts from the blank were 0.165 V off, where predicting no shift gives 0.166, though the three came out in the measured order. From the stack with no layer, which wasn't the check's zero, they were 0.05 V off. The measured values were interpolated or scaled from other doses, and the other elements and quantities are unchecked at this one. No measured shift was compared for Be. Measured with La alone, in other stacks: −55 mV for each 10¹⁴/cm² (Suarez-Segovia et al., IEEE Electron Device Letters), and −0.35 V from a cap of unknown dose (Sato et al., VLSI Symposium 2008).", "limits": "There is no silicon channel, gate metal or fixed charge, and the layer was put at the interface by hand. The potentials have no explicit long-range electrostatics. PET-MAD's energies favour large dipoles more than r²SCAN's do, so it probably exaggerates differences between layers. The slab's free faces can set its gap. The melt's height is fixed by an assumed volume for each oxide, which the added thickness mostly repeats.", "note": "This is one small glass. Its step scatters from glass to glass by 0.6 to 1.2 V, depending on the layer, so only the mean of many is a prediction. A state's shares are as the DFT code divides it among the atoms, and another division would give other shares.", "zero_of_the_shifts": "The blank only adds HfO₂ to HfO₂, which should shift nothing, yet its vacuum step lies 0.21 ± 0.05 V from that of the stack with no layer, for an unknown cause. So the zero of these shifts is unsure by about that much, and those from the blank were mostly more negative than the measured ones.", "threshold_shift_of_all_cells_V": {"mean": -0.301, "standard_error": 0.077, "cells": 127, "mean_from_the_stack_with_no_layer": -0.089}, "r2SCAN": {"vacuum_step_hafnia_less_silica_eV": -2.926, "slab_gap_eV": 1.39, "highest_filled_state_shares": {"Si": 0.07, "O": 0.93, "Hf": 0.0, "La": 0.0, "Be": 0.0}, "lowest_empty_state_shares": {"Si": 0.0, "O": 0.39, "Hf": 0.59, "La": 0.02, "Be": 0.0}, "threshold_shift_V": 1.525, "largest_force_left_eV_per_angstrom": 0.102, "dopants": {"Be": {"effective_coordination_number": 3.11, "oxygen_bond_angstrom": 1.564, "share_of_its_oxygens_on_Si": 0.29, "share_of_its_oxygens_on_Hf": 0.86}, "La": {"effective_coordination_number": 4.88, "oxygen_bond_angstrom": 2.412, "share_of_its_oxygens_on_Si": 0.27, "share_of_its_oxygens_on_Hf": 0.91}}, "Si_O_Si_bridges": 42, "oxygens_on_one_Si": 12, "O_O_bonds": 0}, "structure_from_the_learned_potentials": {"cell_angstrom": [10.5, 10.5, 27.0], "elements": "Si O O Si Si Si Si O O Si Si O Si O O O O O O Si O O Si O O O O Si O Si O Si O O O O O O Si O O O Si O Si O Si Si O Si O Si Si O O Si O O O O O O O Si O Si O O O O O O O O O Hf Hf Hf O O O Hf O Hf O Hf O Hf Hf Hf O O O Hf O O Hf Hf O O Hf Hf O O O Hf O O Hf O O Hf O O O O O Hf Hf O O Hf O O Hf O O Hf Hf O O O O O O O O O O O Hf O O O La O O O Be Be O O La", "tags": "000110000011010101110110011001011111011101001111100011011110010010101010121212222212222122112112112121211122111211212122112212222111211211211122111111111", "positions_angstrom": [[0.76, 0.581, 5.794], [4.452, 4.374, 7.96], [8.65, 3.185, 6.683], [1.406, 5.449, 12.193], [9.518, 4.835, 10.427], [4.683, 7.5, 6.493], [5.706, 1.906, 5.886], [0.191, 9.733, 6.5], [2.17, 0.05, 5.141], [8.631, 1.666, 6.094], [6.799, 6.502, 10.564], [1.249, 6.994, 7.342], [9.533, 9.768, 7.643], [4.679, 4.074, 13.282], [4.379, 6.017, 5.88], [9.49, 3.522, 11.401], [1.183, 1.844, 6.719], [1.268, 2.258, 10.678], [1.262, 3.855, 12.772], [8.593, 8.96, 12.253], [5.341, 3.475, 5.621], [5.724, 10.274, 9.437], [4.524, 5.546, 12.458], [3.704, 10.429, 7.396], [3.813, 7.754, 7.849], [3.199, 1.459, 12.072], [8.246, 5.766, 11.019], [9.352, 4.511, 7.286], [2.787, 3.875, 5.983], [0.308, 2.702, 11.909], [4.206, 8.718, 5.503], [5.941, 3.631, 14.435], [10.211, 9.874, 9.116], [1.731, 1.544, 14.584], [10.061, 0.02, 16.181], [7.617, 10.036, 11.479], [7.197, 1.58, 5.343], [2.782, 5.874, 9.306], [3.236, 4.376, 9.042], [5.662, 5.593, 11.308], [8.646, 0.603, 7.336], [10.36, 1.542, 12.858], [1.56, 3.396, 6.93], [2.054, 3.38, 8.475], [2.318, 7.23, 8.455], [10.263, 3.441, 16.189], [3.891, 0.247, 12.931], [2.887, 2.112, 10.595], [1.627, 8.126, 9.71], [7.62, 7.162, 7.642], [9.89, 1.242, 5.1], [4.726, 0.668, 8.426], [6.151, 9.642, 10.876], [3.576, 3.592, 10.448], [8.622, 8.436, 7.639], [0.397, 9.004, 10.308], [6.978, 6.525, 8.986], [3.638, 1.23, 9.499], [2.988, 5.665, 11.976], [9.582, 4.357, 8.882], [0.354, 4.46, 6.651], [2.926, 9.55, 13.418], [4.675, 0.869, 5.166], [4.265, 4.461, 6.335], [9.576, 8.281, 11.105], [3.661, 10.243, 5.771], [0.424, 5.536, 10.9], [8.454, 5.859, 7.058], [4.344, 1.165, 14.226], [5.608, 1.663, 7.503], [9.51, 9.519, 13.436], [6.298, 7.531, 6.755], [2.449, 5.151, 14.872], [6.833, 1.673, 21.897], [6.048, 9.97, 15.104], [5.394, 1.672, 20.372], [7.253, 7.01, 17.796], [0.15, 5.168, 20.367], [6.507, 10.421, 20.085], [9.277, 5.166, 21.836], [3.981, 6.928, 19.892], [0.145, 1.672, 20.369], [4.806, 3.585, 15.672], [5.392, 8.673, 20.377], [3.979, 10.425, 19.889], [7.98, 10.42, 21.47], [9.239, 3.412, 19.884], [3.69, 7.049, 17.78], [7.983, 6.92, 21.47], [7.983, 3.417, 21.468], [5.119, 10.084, 12.084], [2.417, 3.135, 16.516], [4.021, 8.677, 21.849], [0.895, 1.606, 16.434], [7.837, 5.122, 17.705], [9.233, 6.922, 19.885], [10.471, 8.312, 16.447], [8.901, 0.167, 17.834], [1.581, 8.672, 21.897], [0.016, 4.938, 18.292], [2.73, 6.922, 21.474], [8.95, 3.53, 17.811], [6.516, 3.42, 20.076], [1.106, 8.797, 14.863], [4.173, 7.829, 15.785], [4.179, 3.674, 17.716], [1.266, 3.42, 20.076], [6.838, 5.168, 21.897], [0.825, 10.347, 13.374], [2.939, 8.772, 18.253], [5.561, 8.25, 18.164], [2.732, 3.42, 21.471], [0.927, 6.552, 13.271], [4.586, 6.838, 13.474], [1.259, 6.922, 20.084], [6.952, 7.071, 15.815], [1.257, 10.423, 20.083], [1.12, 5.064, 16.664], [2.728, 10.423, 21.473], [9.273, 8.672, 21.84], [6.256, 8.015, 10.847], [5.931, 8.077, 14.549], [4.023, 1.672, 21.846], [3.988, 3.418, 19.888], [2.518, 7.338, 14.559], [6.508, 6.923, 20.086], [1.586, 5.169, 21.897], [0.144, 8.673, 20.369], [5.399, 5.169, 20.373], [2.743, 5.201, 17.903], [6.632, 2.203, 14.349], [8.472, 8.626, 17.422], [9.229, 10.423, 19.883], [5.234, 5.37, 18.176], [4.978, 1.876, 18.172], [6.833, 8.671, 21.9], [9.948, 6.432, 15.911], [7.86, 1.776, 17.572], [1.58, 1.675, 21.898], [10.358, 1.656, 18.269], [2.979, 3.195, 14.506], [2.2, 0.493, 17.407], [4.027, 5.171, 21.842], [9.273, 1.667, 21.842], [4.465, 10.33, 17.24], [7.004, 4.796, 14.295], [7.612, 7.88, 13.137], [1.795, 7.086, 16.527], [5.878, 0.918, 14.539], [1.79, 9.815, 18.369], [0.389, 9.025, 18.262], [1.035, 9.906, 11.485], [8.828, 5.975, 13.986]]}, "structure_after_r2SCAN": {"cell_angstrom": [10.5, 10.5, 27.0], "elements": "Si O O Si Si Si Si O O Si Si O Si O O O O O O Si O O Si O O O O Si O Si O Si O O O O O O Si O O O Si O Si O Si Si O Si O Si Si O O Si O O O O O O O Si O Si O O O O O O O O O Hf Hf Hf O O O Hf O Hf O Hf O Hf Hf Hf O O O Hf O O Hf Hf O O Hf Hf O O O Hf O O Hf O O Hf O O O O O Hf Hf O O Hf O O Hf O O Hf Hf O O O O O O O O O O O Hf O O O La O O O Be Be O O La", "tags": "000110000011010101110110011001011111011101001111100011011110010010101010121212222212222122112112112121211122111211212122112212222111211211211122111111111", "positions_angstrom": [[0.76, 0.581, 5.794], [4.452, 4.374, 7.96], [8.65, 3.185, 6.683], [1.641, 5.59, 12.056], [9.655, 4.936, 10.383], [4.683, 7.5, 6.493], [5.706, 1.906, 5.886], [0.191, 9.733, 6.5], [2.17, 0.05, 5.141], [8.631, 1.666, 6.094], [6.973, 6.614, 10.535], [1.139, 7.075, 7.471], [9.533, 9.768, 7.643], [4.972, 4.203, 13.127], [4.379, 6.017, 5.88], [9.635, 3.693, 11.45], [1.183, 1.844, 6.719], [1.363, 2.308, 10.731], [1.47, 4.029, 12.696], [8.808, 9.126, 12.151], [5.341, 3.475, 5.621], [5.787, 10.316, 9.396], [4.75, 5.686, 12.355], [3.704, 10.429, 7.396], [3.813, 7.754, 7.849], [3.416, 1.6, 12.065], [8.446, 5.938, 10.963], [9.352, 4.511, 7.286], [2.787, 3.875, 5.983], [0.449, 2.866, 11.945], [4.206, 8.718, 5.503], [6.306, 3.79, 14.201], [10.27, 9.906, 9.089], [2.089, 1.739, 14.402], [10.508, 0.247, 15.963], [7.833, 10.153, 11.319], [7.197, 1.58, 5.343], [2.785, 5.902, 9.289], [3.227, 4.414, 9.011], [5.872, 5.661, 11.223], [8.646, 0.603, 7.336], [10.504, 1.755, 12.959], [1.56, 3.396, 6.93], [2.054, 3.38, 8.475], [2.308, 7.276, 8.446], [10.713, 3.671, 15.992], [4.146, 0.389, 12.885], [2.975, 2.175, 10.585], [1.829, 8.243, 9.762], [7.62, 7.162, 7.642], [9.89, 1.242, 5.1], [4.726, 0.668, 8.426], [6.337, 9.744, 10.802], [3.627, 3.653, 10.414], [8.622, 8.436, 7.639], [0.566, 9.108, 10.255], [6.996, 6.529, 8.969], [3.667, 1.236, 9.509], [3.228, 5.785, 11.864], [9.582, 4.357, 8.882], [0.354, 4.46, 6.651], [3.191, 9.672, 13.328], [4.675, 0.869, 5.166], [4.265, 4.461, 6.335], [9.805, 8.36, 11.102], [3.661, 10.243, 5.771], [0.575, 5.639, 10.829], [8.454, 5.859, 7.058], [4.669, 1.29, 14.17], [5.608, 1.663, 7.503], [9.673, 9.729, 13.352], [6.298, 7.531, 6.755], [2.836, 5.336, 14.685], [7.332, 1.933, 21.682], [6.446, 10.138, 14.91], [5.894, 1.932, 20.156], [7.655, 7.208, 17.571], [0.649, 5.427, 20.152], [7.006, 10.681, 19.869], [9.777, 5.426, 21.62], [4.48, 7.187, 19.676], [0.644, 1.931, 20.153], [5.24, 3.77, 15.488], [5.891, 8.933, 20.162], [4.478, 10.685, 19.674], [8.479, 10.68, 21.254], [9.738, 3.672, 19.668], [4.113, 7.304, 17.573], [8.482, 7.179, 21.254], [8.482, 3.676, 21.252], [5.392, 10.234, 12.062], [2.863, 3.325, 16.351], [4.521, 8.937, 21.634], [1.326, 1.832, 16.255], [8.306, 5.339, 17.539], [9.732, 7.182, 19.669], [10.843, 8.48, 16.282], [9.368, 0.38, 17.622], [2.08, 8.932, 21.681], [0.496, 5.169, 18.097], [3.229, 7.182, 21.258], [9.423, 3.758, 17.61], [7.015, 3.68, 19.861], [1.336, 8.916, 14.633], [4.522, 8.06, 15.604], [4.65, 3.926, 17.492], [1.766, 3.679, 19.861], [7.338, 5.428, 21.682], [1.003, 10.537, 13.282], [3.368, 9.011, 18.085], [6.0, 8.508, 17.953], [3.231, 3.679, 21.255], [1.226, 6.719, 13.133], [4.856, 7.002, 13.326], [1.758, 7.181, 19.868], [7.319, 7.252, 15.624], [1.756, 10.682, 19.868], [1.555, 5.288, 16.447], [3.227, 10.683, 21.258], [9.773, 8.931, 21.624], [6.428, 8.121, 10.817], [6.251, 8.25, 14.383], [4.522, 1.932, 21.63], [4.487, 3.678, 19.672], [2.842, 7.561, 14.342], [7.007, 7.182, 19.87], [2.085, 5.429, 21.681], [0.643, 8.932, 20.154], [5.898, 5.429, 20.157], [3.215, 5.443, 17.664], [6.963, 2.355, 14.044], [8.885, 8.842, 17.236], [9.728, 10.682, 19.667], [5.718, 5.644, 17.949], [5.453, 2.129, 17.969], [7.333, 8.931, 21.684], [10.324, 6.607, 15.735], [8.346, 2.002, 17.367], [2.08, 1.935, 21.682], [10.821, 1.902, 18.074], [3.343, 3.362, 14.334], [2.652, 0.711, 17.19], [4.526, 5.43, 21.626], [9.772, 1.926, 21.627], [4.904, 10.581, 17.027], [7.336, 4.976, 14.059], [7.849, 8.025, 12.996], [2.176, 7.321, 16.344], [6.245, 1.063, 14.305], [2.235, 10.052, 18.15], [0.82, 9.303, 18.054], [1.162, 10.097, 11.41], [9.184, 6.171, 13.78]]}, "run_times": ["melt and quench of 2 cells with the learned potential PET-MAD, 64 runs (153 atoms): 1,815 to 4,744 s each on 4 vCPUs (AMD EPYC, Intel Xeon).", "r²SCAN relaxation, 127 runs (153 atoms): 96 to 649 s each on 16 vCPUs (AMD EPYC, Intel Xeon).", "HSE06 single point, 4 runs (153 atoms): 370 to 755 s each on 16 vCPUs (AMD EPYC, Intel Xeon)."]}